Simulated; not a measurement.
{"formula": "Ni8Pt2Cu", "space_group": "C2/m", "property": "magnetocrystalline anisotropy and orbital moments", "method": {"name": "r²SCAN with spin–orbit coupling, in the projected form, by second variation, summed by tetrahedra, without the spins' canting", "program": "dft", "known_error": "On 20 ferromagnetic metals in our tests, given their measured structures and orders, it had the measured easy direction for 16 and the anisotropy constant within a factor of two for 10, but another order can reverse its sign. r²SCAN has no unique form for spins that can tilt. On 60 random magnets with small cells, in the DFT code but with smearing, older PAW data and coarser k-meshes, the spin–orbit part in its multicollinear form, which we trust less, differed from the projected form's by a median of 21%, and had the other sign for 6."}, "notes": ["The anisotropy field is 2K/M, the magnetic hardness is √(K/μ₀M²), and the bound on the energy product is for a coercivity as large as that field.", "With so heavy an element, second variation can be a third off a self-consistent result.", "The anisotropy is for 0 K, and includes the dipolar energy. We haven't tested the orbital moments against measurements.", "An element's sites are numbered as they come in the structure.", "The remaining notes are on the crystal's structure and ground state.", "r²SCAN can give a metal moments that are too large, or that the real one lacks, and can choose the wrong order."], "structure": {"cell": {"a": 12.914, "b": 3.621, "c": 5.688, "beta": 106.22}, "sites": [["Ni", "4i", 0.0858, 0, 0.4535], ["Ni", "4i", 0.1753, 0, 0.9075], ["Ni", "4i", 0.3678, 0, 0.8264], ["Ni", "4i", 0.4586, 0, 0.2738], ["Pt", "4i", 0.2754, 0, 0.3516], ["Cu", "2a", 0, 0, 0]], "relaxed_in": "r²SCAN", "starting_structure": "a calculated one from the Alexandria database"}, "values": {"anisotropy_constant_MJ_per_m3": 1.26, "anisotropy_energy_meV_per_magnetic_atom": 0.13, "easy_axis": "[0.57 0 1]", "hard_axis": "b", "direction_is_clear_of_the_k_point_error": true, "anisotropy_field_T": 5.3, "magnetic_hardness_parameter": 2.09, "bound_on_the_energy_product_kJ_per_m3": 72, "spin_magnetisation_T": 0.6, "orbital_moments_μB": {"spins along [0.57 0 1]": {"Ni1": 0.046, "Ni2": 0.025, "Ni3": 0.05, "Ni4": 0.05, "Pt": 0.084, "Cu": 0.004}, "spins along [−0.28 0 1]": {"Ni1": 0.034, "Ni2": 0.028, "Ni3": 0.031, "Ni4": 0.059, "Pt": 0.102, "Cu": 0.003}}}, "ground_state": {"method": "r²SCAN", "program": "dft", "energy_above_hull_meV_per_atom": 49, "magnetic_order": "ferromagnetic"}, "notes_on_the_results": {"notes": ["Spin–orbit coupling is added to the collinear state by second variation. In r²SCAN the spin moments within atomic spheres are Ni1 0.83, Ni2 0.83, Ni3 0.76, Ni4 0.84, Pt 0.32 μB. The magnetic atoms are taken to be those of Ni1, Ni2, Ni3 and Ni4.", "The easiest direction is [0.57 0 1]. Spins along [−0.28 0 1] cost 0.125 meV per magnetic atom more, and along b, the hardest, 0.365. The barrier between the first two is K = 1.26 MJ/m³, to within about 0.08 from the k-points and how they are summed.", "In meV per magnetic atom, the energy along [−0.28 0 1] less that along [0.57 0 1] is made of +0.117 from spin–orbit coupling in second variation with smearing, +0.009 from removing the smearing and +0.000 from the dipolar fields between the atoms (without a sample's shape). Half the change in each element's spin–orbit energy is Ni −0.019, Pt +0.137, Cu −0.004. That splits what two elements cause together equally between them, and would add up to the first part if second order were exact.", "Orbital moments are means over a site's atoms, projected on orthogonalised (Löwdin) atomic orbitals, in second variation, and positive where parallel to the atom's spin.", "The dipolar part is summed over the spin density of the run without spin–orbit coupling. It leaves out each atom's field on itself, taking an atom to be all the points that lie nearest to it.", "In its projected form, r²SCAN sees the spin density only along the direction that is being tested, so a tilt of the spins away from that direction has no exchange field. Symmetry lets the spins cant when they lie along some of these directions. The projected form leaves out the energy of that canting, which can exceed the whole anisotropy, and reverse its sign.", "The finest k-mesh has 9,072 points. The directions' energies are summed on it by tetrahedra, which have no smearing but converge more slowly with the k-mesh. The density, the spin and orbital moments and the elements' shares have a Gaussian smearing of 0.1 eV. The PAW data and the cutoff, of 627 eV, are the defaults of the DFT code."]}, "run_times": {"this_property": ["r²SCAN single point (11 atoms, 336 k-points, spin-polarised): 40 s on 8 vCPUs (Intel Xeon).", "NumPy and SciPy, dipolar sum over the spin density: 4 s on 8 vCPUs (Intel Xeon).", "r²SCAN single point with force-theorem magnetic anisotropy, continued from the converged state, 2 runs (11 atoms, 336 k-points, spin-polarised): 6.4 min (2,688-point k-mesh for the non-self-consistent bands) and 20 min (9,072-point k-mesh for the non-self-consistent bands) on 8 vCPUs (Intel Xeon).", "Together these used 3.6 vCPU-hours."]}}